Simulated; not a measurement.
{"formula": "Cs2Rh3S4", "space_group": "Fmmm", "property": "band gap", "method": {"name": "HSE06, without phonons or spin–orbit coupling", "program": "dft", "known_error": "In our one test on a magnet of a 4d or 5d metal HSE06's gap was about 2 eV wider than the measured one, and in 44 magnetic insulators of 3d metals it missed by 0.7 eV on average."}, "notes": ["Whether the gap is direct is judged in the zone of the magnetic cell, which is twice as large as the crystal's primitive cell and folds its bands.", "An atomic sphere holds only a third to three quarters of a 4d or 5d ion's spin.", "The remaining notes are on the crystal's structure and ground state.", "r²SCAN+rVV10 can choose the wrong magnetic order, or give one to a crystal that really has none."], "caution": "Some of these results are doubtful; see the notes after them.", "values": {"band_gap_eV": 1.27, "gap_type": "indirect", "least_direct_gap_eV": 1.64, "sizes_of_the_largest_moments_within_atomic_spheres_μB": {"Rh": 0.73, "S": 0.12}}, "structure": {"cell": {"a": 6.035, "b": 10.325, "c": 14.508}, "sites": [["Cs", "8i", 0, 0, 0.3369], ["Rh", "4a", 0, 0, 0], ["Rh", "8e", 0.25, 0.25, 0], ["S", "16m", 0, 0.1674, 0.1076]], "relaxed_in": "r²SCAN+rVV10", "starting_structure": "a calculated one from the Alexandria database"}, "ground_state": {"method": "r²SCAN+rVV10", "program": "dft", "energy_above_hull_meV_per_atom": 0, "band_gap_eV": 0.26, "magnetic_order": "antiferromagnetic", "kind_of_order_is_decided_in_this_method": false}, "notes_on_the_results": {"notes": ["HSE06's state is the lower of two that were found with the d or f orbitals filled differently, by 61 meV per atom.", "HSE06 can hold up moments and open a false gap in a compound of a 4d or 5d metal that is really a metal, as many ruthenates and molybdates are.", "The remaining notes are on the crystal's structure and ground state.", "The magnetic order is undecided, since the lowest states are too close to rank with confidence.", "Calculated moments can open a gap as narrow as this crystal's in one that is really a metal, as r²SCAN's do in TaSe₂, though a real gap may also be wider.", "The ground state leaves out spin–orbit coupling, which is strong on Rh, and can change or remove the moments, and with them the order and any gap."]}, "run_times": {"this_property": ["HSE06 single point with band energies (18 atoms, 24 k-points, bands at 5 k-points, spin-polarised): 18 min on 16 vCPUs (AMD EPYC).", "PBEsol+U single point, 2 runs (18 atoms, 9 k-points, spin-polarised): 8 to 9 s each on 4 vCPUs (Intel Xeon).", "PBEsol+U search for the lowest filling of the orbitals (18 atoms, 9 k-points, spin-polarised, light settings): 19 s on 4 vCPUs (Intel Xeon).", "HSE06 single point with band energies, 3 runs (18 atoms, 24 k-points, spin-polarised): from 1.9 min (bands at 5 k-points) to 2.5 min (bands at 17 k-points) on 32 vCPUs (Intel Xeon), summing to 6.9 min.", "Together these used 8.5 vCPU-hours."]}}